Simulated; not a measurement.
{"formula": "GeIrSe", "space_group": "P2_1", "property": "point defect", "of": {"defect": "Br on Se's site", "site": ["Se", "2a", 0.3368, 0.2591, 0.9382]}, "method": {"name": "DD-RSH-CAM supercell at one k-point, with the atoms held where r²SCAN left them after a search in PBEsol, and corrected for its size", "program": "VASP 6.6.1, with our DFT code for the band gap and the permittivities, our DFT code for the step to the valence-band top, and pydefect 0.10.1 for the correction", "known_error": "Seventeen donors' levels were 0.19 eV from measured ones on average, but the six deeper than 0.1 eV were 0.4 off and the worst 1.7. Any check of this hybrid's levels against measurement, here or in the notes, used r²SCAN's step from the supercell's highest filled level to the valence-band top. None was repeated with the hybrid's own step, which is used here. That step is calculated in our DFT code, and is taken to be the same in VASP."}, "notes": ["Charges from +1 to −1 were calculated, in a supercell of 72 atoms whose images lie 11.5 Å apart. There, at one mean-value k-point, away from Γ, VASP relaxed twelve defect structures with PBEsol, and then, with r²SCAN, the best at each charge that the defect held. A relaxation stops, often at its first step in the second functional, once it is predicted to gain under 4 meV more in the first or 8 meV in the second, and that gain is counted. One that runs out of steps may have up to 50 meV left. The size correction (after Kumagai and Oba) uses a static permittivity of 24 to 25 by axis. Of two sites it is on the one that is lowest at a charge of +1, by 0.09 eV in PBEsol. Its other charges were started only there, and on another site its levels may differ.", "Only the nearest neighbours are listed, so longer bonds may be left out.", "The remaining notes are on the crystal's structure and ground state.", "With spin–orbit coupling a gap in r²SCAN is usually too narrow, so it needn't be nearer the real one than the gap without."], "caution": "Some of these results are doubtful; see the notes after them.", "structure": {"cell": {"a": 6.167, "b": 6.13, "c": 6.267, "beta": 113.92}, "sites": [["Ge", "2a", 0.1481, 0, 0.1285], ["Ge", "2a", 0.345, 0.494, 0.4279], ["Ir", "2a", 0.2708, 0.139, 0.5432], ["Ir", "2a", 0.2771, 0.64, 0.0442], ["Se", "2a", 0.1539, 0.7529, 0.6243], ["Se", "2a", 0.3368, 0.2591, 0.9382]], "relaxed_in": "r²SCAN", "starting_structure": "a calculated one from the Alexandria database"}, "values": {"host_band_gap_eV": 1.15, "stable_charges": [1, 0, -1], "transition_levels": [{"charges": "+1/0", "above_valence_band_eV": 0.56, "below_conduction_band_eV": 0.59}, {"charges": "0/-1", "above_valence_band_eV": 0.67, "below_conduction_band_eV": 0.48}]}, "ground_state": {"method": "r²SCAN", "program": "our DFT code", "energy_above_hull_meV_per_atom": 43, "magnetic_order": "none"}, "notes_on_the_results": {"notes": ["VASP then ran DD-RSH-CAM on three of the defect's structures and on the perfect cell, with the atoms held. Those are the states that were stable in r²SCAN or might become so, and the hybrid hasn't tested any other charge. The valence-band top is the perfect cell's highest level, moved by DD-RSH-CAM's own step from its k-point to the true top, and the gap of 1.1 eV is DD-RSH-CAM's by our DFT code. These values leave out spin–orbit coupling, which narrows the ground state's gap by 0.14 eV. The step from the perfect cell's highest filled level to the valence-band top is 0.09 eV, by two DD-RSH-CAM runs in our DFT code on r²SCAN's structures: the perfect supercell at its one k-point, and the crystal's own cell on a k-mesh. Having only one k-point shifts that level, usually downwards through the exact exchange, and counting the step from it cancels that error. DD-RSH-CAM's share of exact exchange falls from 100% at short range to 6% at long range, which is the inverse of the crystal's electronic permittivity, and is half way between at 0.3 Å. Where a band edge is made of d levels whose shell isn't full, DD-RSH-CAM's gap can be far too wide: by 1 to 3 eV in the monoxides from MnO to NiO (Liu et al., 2020, J. Phys.: Condens. Matter 32, 015502). In our tests it is 0.7 eV too wide in TiO₂, whose shell is empty, and in LiCoO₂, whose cobalt has no moment, it is 6.5 eV where HSE06 gives 4.2.", "As the Fermi level rises through the gap, the defect's charge goes from +1 to 0, then −1. (+1/0) lies 0.56 eV above the valence-band top and 0.59 eV below the conduction-band bottom. (0/−1) lies 0.67 eV above the valence-band top and 0.48 eV below the conduction-band bottom.", "Counting from the valence-band top, the study from r²SCAN's energies, in HSE06's gap of 1.4 eV, has (+1/0) at 0.76 eV; (0/−1) at 0.90 eV. That puts (+1/0) 0.59 eV and (0/−1) 0.45 eV below HSE06's conduction-band bottom.", "At a charge of +1, it has 3 Ir at 2.49 to 2.54 Å and 1 Ge at 2.67 Å, where Se had 3 Ir at 2.45 to 2.49 Å and 1 Ge at 2.53 Å. At a charge of 0, with one unpaired electron and 61% of the atoms' spin on two Ir, it has 3 Ir at 2.56 to 2.59 Å and 1 Ge at 2.65 Å, where Se had 3 Ir at 2.45 to 2.49 Å and 1 Ge at 2.53 Å. At a charge of −1, it has 3 Ir at 2.58 to 2.72 Å and 1 Ge at 2.62 Å, where Se had 3 Ir at 2.45 to 2.49 Å and 1 Ge at 2.53 Å.", "The charge 0 is stable by only 0.05 eV, which is within this method's error, so it may not be stable at all.", "The remaining notes are on the crystal's structure and ground state.", "The crystal lies 43 meV per atom above another structure of this formula, one built by analogy with a form of IrGeAs, in space group P2_1/c.", "At its size, the gap in r²SCAN is typically 20 to 40% too narrow, by our tests, and can be under half the real one."]}, "run_times": {"this_property": ["Our DFT code, r²SCAN DFPT permittivity and Born charges with their ground state (12 atoms, 5×5×5 k-mesh, further k-points of its own for the field's response): 2.0 min on 16 vCPUs (Intel Xeon).", "Our DFT code, RPA@r²SCAN dielectric matrix at one q-point with its ground state (12 atoms, 4 k-points, 903 empty bands, 150 eV screening cutoff): 26 s on 16 vCPUs (AMD EPYC).", "Our DFT code, DD-RSH-CAM single point (12 atoms, 72 k-points): 3.8 min on 16 vCPUs (Intel Xeon).", "Our DFT code, DD-RSH-CAM's screened stand-in single point with band energies (12 atoms, 72 k-points, bands at 7 k-points): 5.1 min on 16 vCPUs (Intel Xeon).", "Our DFT code, r²SCAN single point (12 atoms, 48 k-points): 11 s on 4 vCPUs (AMD EPYC).", "Our DFT code, HSE06 single point with band energies (12 atoms, 72 k-points, bands at 7 k-points): 3.8 min on 16 vCPUs (AMD EPYC).", "Our DFT code, r²SCAN single point with band energies (12 atoms, 96 k-points, bands at 4 k-points): 20 s on 4 vCPUs (AMD EPYC).", "Our DFT code, r²SCAN DFPT Γ-point phonons, permittivity and Born charges with their ground state (12 atoms, 5×5×5 k-mesh, further k-points of its own for the field's response): 2.1 min on 16 vCPUs (AMD EPYC).", "pydefect, finite-size charge corrections, 13 runs: 2 to 4 s each on 4 vCPUs (AMD EPYC), summing to 38 s.", "Our DFT code, DD-RSH-CAM single point of the perfect supercell for the step to the valence-band top (72 atoms, 1 k-point): 44 s on 16 vCPUs (Intel Xeon).", "Our DFT code, DD-RSH-CAM single point with band edges for the step to the valence-band top (12 atoms, 100 k-points): 47 s on 16 vCPUs (Intel Xeon).", "Its runs, timed or not, include those on the perfect crystal, and the semilocal search for the defect's structures."]}}